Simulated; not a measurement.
{"formula": "MoS2", "space_group": "P6_3/mmc", "property": "point defect", "of": {"defect": "Y on Mo's site"}, "method": {"name": "DD-RSH-CAM supercell at one k-point, with the atoms relaxed from where r²SCAN+rVV10 left them after a search in PBEsol, and corrected for its size, with r²SCAN+rVV10's changes of energy in a larger supercell of 114 atoms", "program": "VASP 6.6.1, with our DFT code for the band gap and the permittivities, and pydefect 0.10.1 for the correction", "known_error": "This sort of defect wasn't checked systematically, but donors' levels deeper than 0.1 eV were 0.4 eV from measured ones on average, and anion vacancies' 0.2 eV; those tests had no larger supercell and no relaxation in the hybrid. This method failed a later check on impurities of many sorts, though it would have passed without the cases in Ge. It missed 6 of 24 measured levels, and we allowed at most a fifth. With each missed one put at a band edge, it was off by 19% of the gap on average, and a guess of mid-gap by 28%. That leaves out 82 more, which it hadn't settled or hadn't been run for. Of the 17 in hosts other than Ge it missed 3, and was off by 14%, against that guess's 25%."}, "notes": ["Charges from +1 to −1 were calculated, in a supercell of 54 atoms whose images lie 9.5 Å apart. There, at one mean-value k-point, away from Γ, VASP relaxed 13 defect structures with PBEsol, and then, with r²SCAN+rVV10, the best at each charge that the defect held. A relaxation stops, often at its first step in the second functional, once it is predicted to gain under 4 meV more in the first or 8 meV in the second, and that gain is counted. One that runs out of steps may have up to 50 meV left. The size correction (after Kumagai and Oba) uses a static permittivity of 5.8 to 14.8 by axis.", "No charge more negative than −1 was calculated, though it may reach one, so a level may be missing. This Y has three valence electrons fewer than the Mo that it replaces, so the defect could take electrons as far as a charge of −3, and may well have further acceptor levels. Only the nearest neighbours are listed, so longer bonds may be left out."], "caution": "Some of these results are doubtful; see the notes after them.", "structure": {"cell": {"a": 3.173, "c": 12.435}, "sites": [["Mo", "2c", "1/3", "2/3", 0.25], ["S", "4f", "1/3", "2/3", 0.6249]], "relaxed_in": "r²SCAN+rVV10", "starting_structure": "a measured one from the Crystallography Open Database"}, "values": {"host_band_gap_eV": 1.47, "stable_charges": [0, -1], "further_charges_may_be_stable": true, "transition_levels": [{"charges": "0/-1", "above_valence_band_eV": 0.14, "below_conduction_band_eV": 1.34}]}, "ground_state": {"method": "r²SCAN+rVV10", "program": "our DFT code", "energy_above_hull_meV_per_atom": 0, "magnetic_order": "none"}, "notes_on_the_results": {"notes": ["VASP then relaxed the perfect cell and three of the defect's structures in DD-RSH-CAM, on the same lattice but without dispersion forces. The perfect cell's atoms moved by up to 0.02 Å, which gained 0.23 eV, and the defect's structures were given the same moves beforehand. The valence-band top is the perfect cell's highest level, moved by r²SCAN's step from its k-point to the true top. The gap of 1.47 eV is DD-RSH-CAM's by our DFT code on r²SCAN's structure, less the 0.01 eV by which relaxing narrowed it at the cell's k-point. DD-RSH-CAM's share of exact exchange falls from 100% at short range to 8% at long range, which is the inverse of the crystal's electronic permittivity, and is half way between at 0.3 Å. Where a band edge is made of d levels whose shell isn't full, DD-RSH-CAM's gap can be far too wide: by 1 to 3 eV in the monoxides from MnO to NiO (Liu et al., 2020, J. Phys.: Condens. Matter 32, 015502). In our tests it is 0.7 eV too wide in TiO₂, whose shell is empty, and in LiCoO₂, whose cobalt has no moment, it is 6.5 eV where HSE06 gives 4.2.", "With r²SCAN+rVV10, VASP also relaxed the states that are stable or nearly so in a larger supercell, of 114 atoms whose images lie 13.8 Å apart, and corrected them likewise. That changed their energies by −0.38 eV at 0 and −0.44 eV at −1. DD-RSH-CAM wasn't run in that cell, and its energies at those charges are given the same changes.", "As the Fermi level rises through the gap, the defect's charge goes from 0 to −1. (0/−1) lies 0.14 eV above the valence-band top and 1.34 eV below the conduction-band bottom. No positive state was found to be stable in the gap.", "Counting from the valence-band top, the study from r²SCAN+rVV10's energies, in HSE06's gap of 1.5 eV, has (0/−1) at 0.15 eV. That puts (0/−1) 1.32 eV below HSE06's conduction-band bottom.", "At a charge of −1, it has 6 S at 2.57 Å, where Mo had 6 S at 2.39 Å. At a charge of 0, with one unpaired electron and 86% of the atoms' spin on six Mo, it has 6 S at 2.56 to 2.60 Å, where Mo had 6 S at 2.39 Å.", "In DD-RSH-CAM some of the charge is in a band at a charge of +1, so that state is left out.", "The defect's own relaxation in DD-RSH-CAM gained 0.03 eV at 0 and 0.00 eV at −1.", "In r²SCAN another spin lay about as low at a charge of −1. The hybrid wasn't run with that spin, so such a charge may be more stable than it seems here.", "The functionals r²SCAN+rVV10, HSE06 and DD-RSH-CAM agree that this defect can turn negative (an acceptor level), and that it is stable at a charge of 0 and −1. A level counts here however deep it is, and needn't dope the crystal. Further charges may be stable in each. The one level that can be compared is (0/−1): r²SCAN+rVV10, HSE06 and DD-RSH-CAM put it 10%, 10% and 10% of the way up their gaps, and differ by under 1% of the gap. These results aren't independent: each hybrid starts from r²SCAN+rVV10's structures and spins and tries no other charge, and r²SCAN+rVV10 takes HSE06's band edges.", "Across a series of dopants on Mo's site in this crystal, r²SCAN+rVV10, HSE06 and DD-RSH-CAM agree on the trend of the levels that all three give as values. Among 20 dopants, 224 pairs of those levels have the same charges and lie at least 5% of the gap apart in some functional, and all three put 224 of these pairs in the same order. That leaves out any level that one of them doesn't settle, on which they may agree less. On whether a dopant can turn positive, negative, both or neither anywhere in the gap, they agree for 19 of the 20 whose stable charges all three give.", "The remaining notes are on the crystal's structure and ground state.", "At its size, the gap in r²SCAN+rVV10 is typically 20 to 40% too narrow, by our tests, and can be under half the real one."]}, "run_times": {"this_property": ["Our DFT code, r²SCAN DFPT permittivity and Born charges with their ground state (6 atoms, 243 k-points, further k-points of its own for the field's response): 32 s on 4 vCPUs (Intel Xeon).", "Our DFT code, RPA@r²SCAN dielectric matrix at one q-point with its ground state (6 atoms, 9 k-points, 973 empty bands, 150 eV screening cutoff): 5 s on 16 vCPUs (AMD EPYC).", "Our DFT code, DD-RSH-CAM single point (6 atoms, 243 k-points): 16 s on 16 vCPUs (AMD EPYC).", "Our DFT code, DD-RSH-CAM's screened stand-in single point with band energies (6 atoms, 243 k-points, bands at 4 k-points): 43 s on 16 vCPUs (AMD EPYC).", "Our DFT code, r²SCAN single point, 2 runs (6 atoms): 4 s (98 k-points) and 9 s (432 k-points) on 4 vCPUs (Intel Xeon).", "Our DFT code, r²SCAN single point with band energies, 4 runs (6 atoms): from 7 s (98 k-points, bands at 8 k-points) to 11 s (98 k-points, bands at 79 k-points) on 4 vCPUs (Intel Xeon), summing to 34 s.", "Our DFT code, HSE06 single point with band energies (6 atoms, 243 k-points, bands at 4 k-points): 47 s on 16 vCPUs (Intel Xeon).", "Our DFT code, r²SCAN DFPT Γ-point phonons, permittivity and Born charges with their ground state (6 atoms, 243 k-points, further k-points of its own for the field's response): 12 s on 16 vCPUs (Intel Xeon).", "pydefect, finite-size charge corrections, 17 runs: 2 to 4 s each on 4 vCPUs (AMD EPYC), summing to 46 s.", "Its runs, timed or not, include those on the perfect crystal, and the semilocal search for the defect's structures."]}}